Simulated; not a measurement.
{"formula": "BiVO4", "space_group": "Pbcn", "property": "point defect", "of": {"defect": "interstitial H"}, "method": {"name": "DD-RSH-CAM supercell at one k-point, with the atoms held where r²SCAN left them after a search in PBEsol, and corrected for its size", "program": "Our DFT code for the hybrid's energies, with VASP 6.6.1 for the search and the defect's orbitals, our DFT code for the band gap and the permittivities, and pydefect 0.10.1 for the correction", "known_error": "This sort of defect wasn't checked systematically, but donors' levels deeper than 0.1 eV were 0.4 eV from measured ones on average, and anion vacancies' 0.2 eV. Those checks against measurement, and any on this hybrid's levels in the notes, took its energies from VASP, and weren't repeated with our DFT code's, which are used here."}, "notes": ["Only its likeliest places were calculated, so a lower one may have been missed. Only the nearest neighbours are listed, so longer bonds may be left out.", "The remaining notes are on the crystal's structure and ground state.", "A real form can lie above another if it is made at high pressure or temperature. DFT can also misrank two forms, as r²SCAN puts rutile above anatase, and hcp Co above bcc.", "With spin–orbit coupling a gap in r²SCAN is usually too narrow, so it needn't be nearer the real one than the gap without."], "caution": "Some of these results are doubtful; see the notes after them.", "structure": {"cell": {"a": 5.023, "b": 11.979, "c": 5.307}, "sites": [["Bi", "4c", 0, 0.1148, 0.25], ["V", "4c", 0, 0.3935, 0.25], ["O", "8d", 0.1467, 0.3076, 0.0436], ["O", "8d", 0.2442, 0.0343, 0.9154]], "relaxed_in": "r²SCAN", "starting_structure": "a measured one from the Crystallography Open Database"}, "values": {"host_band_gap_eV": 4.51, "stable_charges": [1, 0], "transition_levels": [{"charges": "+1/0", "above_valence_band_eV": 2.08, "below_conduction_band_eV": 2.43}]}, "ground_state": {"method": "r²SCAN", "program": "our DFT code", "energy_above_hull_meV_per_atom": 8, "magnetic_order": "none"}, "notes_on_the_results": {"notes": ["Charges from +1 to −1 were calculated, in a supercell of 96 atoms whose images lie 10.6 Å apart. There, at one mean-value k-point, away from Γ, VASP relaxed twelve defect structures with PBEsol, and then, with r²SCAN, the best at each charge that the defect held. A relaxation stops, often at its first step in the second functional, once it is predicted to gain under 4 meV more in the first or 8 meV in the second, and that gain is counted. One that runs out of steps may have up to 50 meV left. The size correction (after Kumagai and Oba) uses a static permittivity taken as 34 to 189 by axis. In our DFT code's perturbation theory with r²SCAN a polar vibration is too near zero in frequency to fix the permittivity, and that vibration is taken as real and very soft.", "VASP then ran DD-RSH-CAM on three of the defect's structures and on the perfect cell, with the atoms held. Those are the states that were stable in r²SCAN or might become so, and the hybrid hasn't tested any other charge. The valence-band top is the perfect cell's highest level, moved by r²SCAN's step from its k-point to the true top, and the gap of 4.5 eV is DD-RSH-CAM's by our DFT code. These values leave out spin–orbit coupling, which narrows the ground state's gap by 0.16 eV. DD-RSH-CAM's share of exact exchange falls from 100% at short range to 18% at long range, which is the inverse of the crystal's electronic permittivity, and is half way between at 0.4 Å. Where a band edge is made of d levels whose shell isn't full, DD-RSH-CAM's gap can be far too wide: by 1 to 3 eV in the monoxides from MnO to NiO (Liu et al., 2020, J. Phys.: Condens. Matter 32, 015502). In our tests it is 0.7 eV too wide in TiO₂, whose shell is empty, and in LiCoO₂, whose cobalt has no moment, it is 6.5 eV where HSE06 gives 4.2. Our DFT code then ran each of VASP's DD-RSH-CAM supercells again, with its own PAW files, starting from VASP's spins, and sought no other spin. The hybrid's energies and forces, the potentials for its size corrections and the perfect cell's levels are all our DFT code's. VASP's runs give only the shapes and heights of the defect's orbitals, which decide whether a state counts, and the atoms' shares of the spin.", "As the Fermi level rises through the gap, the defect's charge goes from +1 to 0. (+1/0) lies 2.08 eV above the valence-band top and 2.43 eV below the conduction-band bottom. No negative state was found to be stable in the gap.", "Counting from the valence-band top, the study from r²SCAN's energies, in HSE06's gap of 3.7 eV, has (+1/0) at 2.63 eV. That puts (+1/0) 1.11 eV below HSE06's conduction-band bottom.", "At a charge of +1, it has 1 O at 0.99 Å. At a charge of 0, with one unpaired electron and 90% of the atoms' spin on one V, it has 1 O at 0.98 Å.", "At a charge of 0, DD-RSH-CAM leaves a force of 1.4 eV/Å, net of any in the perfect cell, on an atom, so that state might gain up to some tenths of an eV by relaxing.", "The remaining notes are on the crystal's structure and ground state.", "The crystal lies 8 meV per atom above another structure of this formula, one from the Materials Project in space group I4_1/a.", "Without spin–orbit coupling, a wide gap in r²SCAN of an oxide of Bi is typically within about 10% of the measured edge of absorption."]}, "run_times": {"this_property": ["Our DFT code, r²SCAN DFPT permittivity and Born charges with their ground state (24 atoms, 48 k-points, further k-points of its own for the field's response): 24 s on 16 vCPUs (AMD EPYC).", "Our DFT code, RPA@r²SCAN dielectric matrix at one q-point with its ground state (24 atoms, 4 k-points, 1,332 empty bands, 150 eV screening cutoff): 63 s on 16 vCPUs (AMD EPYC).", "Our DFT code, DD-RSH-CAM single point (24 atoms, 36 k-points): 2.3 min on 16 vCPUs (AMD EPYC).", "Our DFT code, DD-RSH-CAM's screened stand-in single point with band energies (24 atoms, 36 k-points, bands at 6 k-points): 5.9 min on 16 vCPUs (Intel Xeon).", "Our DFT code, r²SCAN single point (24 atoms, 32 k-points): 13 s on 4 vCPUs (Intel Xeon 6975P-C).", "Our DFT code, HSE06 single point with band energies (24 atoms, 36 k-points, bands at 6 k-points): 3.5 min on 16 vCPUs (AMD EPYC).", "Our DFT code, r²SCAN single point with band energies (24 atoms, 64 k-points, bands at 4 k-points): 14 s on 4 vCPUs (AMD EPYC 9R45).", "Our DFT code, r²SCAN DFPT Γ-point phonons, permittivity and Born charges with their ground state (24 atoms, 48 k-points, further k-points of its own for the field's response): 6.5 min on 16 vCPUs (Intel Xeon).", "Our DFT code, r²SCAN DFPT Γ-point phonons with their ground state (24 atoms, 192 k-points): 4.4 min on 16 vCPUs (Intel Xeon).", "pydefect, finite-size charge corrections, 16 runs: 2 to 4 s each on 4 vCPUs, summing to 42 s.", "Our DFT code, DD-RSH-CAM single point of a supercell, 4 runs (1 k-point): from 3.7 min (97 atoms) to 48 min (97 atoms, spin-polarised) on 4 vCPUs (Intel Xeon), summing to 75 min.", "Its runs, timed or not, include those on the perfect crystal, and the semilocal search for the defect's structures."]}}